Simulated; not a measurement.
{"formula": "Cr4Al13Si4", "space_group": "F-43m", "property": "magnetic ground state among collinear orders", "method": {"name": "r²SCAN", "program": "dft", "known_error": "On metals of V to Ni other than oxides and halides in our tests, it told rightly whether a magnet has a net moment or is an antiferromagnet in 82 of 96, made strong magnets' net moments 14% too large on average, and gave moments to 13 of 22 that have no magnetic order."}, "notes": ["The moments are spins alone, and a site's is that within a sphere whose radius is about 0.4 of its atom's shortest bond.", "Moments that are too large can reverse the polarisation's sign, as they do in iron.", "r²SCAN puts the magnetic metals Cr, Fe and Co too low in energy beside many of their compounds, so one that has been made can seem unstable, most of all where that element is among its competing phases.", "In our tests r²SCAN made most magnetic metals' net moments too large, a few by over half. A weak moment can be several times too large, and even a large one may not be real."], "caution": "Some of these results are doubtful; see the notes after them.", "values": {"magnetic_order": "ferromagnetic", "kind_of_order_is_decided_in_this_method": true, "net_moment_μB_per_formula_unit": 2.27, "magnetisation_T": 0.083, "site_moments_μB": {"Cr": 0.55}, "spin_polarisation_at_fermi_level_percent": -24, "list_of_orders": [{"order": "parallel spins", "energy_meV_per_magnetic_atom": 0}, {"order": "spins opposed in 2/9 of the Cr–Cr pairs at 2.82 Å, 2/9 at 4.84 Å and half at 6.71 Å (0.4 to 0.8 μB on only 7/8 of the Cr)", "energy_meV_per_magnetic_atom": 25}, {"order": "spins opposed in none of the Cr–Cr pairs at 2.82 Å, 2/3 at 4.84 Å and 2/3 at 6.71 Å (0.3 μB on Cr)", "energy_meV_per_magnetic_atom": 34}, {"order": "spins opposed in 2/3 of the Cr–Cr pairs at 2.82 Å, 2/3 at 4.84 Å and 2/3 at 6.71 Å", "energy_meV_per_magnetic_atom": 36}]}, "structure": {"cell": {"a": 10.839}, "sites": [["Cr", "16e", 0.342, 0.342, 0.342], ["Al", "4a", 0, 0, 0], ["Al", "24f", 0.3095, 0, 0], ["Al", "24g", 0.5584, 0.25, 0.25], ["Si", "16e", 0.1275, 0.1275, 0.1275]], "relaxed_in": "r²SCAN", "starting_structure": "a calculated one from the Materials Project"}, "ground_state": {"method": "r²SCAN", "program": "dft", "energy_above_hull_meV_per_atom": 29}, "notes_on_the_results": {"notes": ["By their coarse meshes of k-points, the list's energies can be several meV off.", "The polarisation is averaged over about 0.1 eV, and is negative since it favours the minority spin.", "This is the lowest state found from 12 collinear starts. The list's distances and energies, per Cr, are from rougher runs with fewer k-points, on the structure relaxed from parallel spins. With the full k-points, and relaxed only where that promised a gain, the best other state lies 25 meV per Cr higher. The list leaves out further states, from +37 up.", "It isn't a half-metal: the minority spin has a gap of 0.41 eV, but the Fermi level lies 0.13 eV above it."]}}